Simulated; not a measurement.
{"material": "amorphous SiO₂/largely crystalline HfO₂ with an oxide layer of 50% Al and 50% Ba", "family": "dipole layers between amorphous silica and largely crystalline hafnia", "design": {"dopant": "Ba", "codopant": "Al", "share": 50}, "added_cations_1e14_per_cm2": {"Al": 3.63, "Ba": 3.63}, "method": "Learned potentials made this structure. NEP89 quenched the two films, and PET-MAD relaxed them, and then, with every mass set to 25 u, melted the middle of the stack at 5000 K, held it at 3200 K for 4.5 ps, cooled it to 1400 K in 9 ps and then to 100 K, and relaxed it. r²SCAN at 500 eV (PAW, Γ point, dipole correction) then relaxed it for up to 12 steps, towards 0.12 eV/Å. Atoms tagged 0 stayed where the potentials put them, and those tagged 2 moved as one body. The undoped stacks' and crystalline oxides' values were calculated beforehand in the DFT code, with the same PAW files. A threshold shift is the vacuum step of a blank, which is the same stack with a layer of HfO₂, less this stack's.", "check_against_measurements": "This method missed its check: for six elements, differences between mean shifts were 0.32 V off, where 0.25 was allowed and predicting no change gives 0.44. That supports a large change's direction, and not its size. The other quantities are unchecked. Measured with Al alone, in other stacks: +40 mV for each 10¹⁴/cm² (Suarez-Segovia et al., IEEE Electron Device Letters), and +0.12 V for 0.56 nm of its oxide (Zheng et al., IEEE Transactions on Electron Devices, 2022). No measured shift was compared for Ba.", "limits": "There is no silicon channel, gate metal or fixed charge, and the layer was put at the interface by hand. The potentials have no explicit long-range electrostatics. PET-MAD's energies favour large dipoles more than r²SCAN's do, so it probably exaggerates differences between layers. The slab's free faces can set its gap. The melt's height is fixed by an assumed volume for each oxide, which the added thickness mostly repeats.", "note": "This is one small glass. Its step scatters from glass to glass by 0.6 to 1.2 V, depending on the layer, so only the mean of many is a prediction. A state's shares are as the DFT code divides it among the atoms, and another division would give other shares.", "zero_of_the_shifts": "The blank only adds HfO₂ to HfO₂, which should shift nothing, yet its vacuum step lies 0.26 ± 0.05 V from that of the stack with no layer, for an unknown cause. So the zero of these shifts is unsure by about that much, and those from the blank were mostly more negative than the measured ones.", "threshold_shift_of_all_cells_V": {"mean": -0.695, "standard_error": 0.081, "cells": 128, "mean_from_the_stack_with_no_layer": -0.43}, "r2SCAN": {"vacuum_step_hafnia_less_silica_eV": -1.403, "slab_gap_eV": 3.54, "highest_filled_state_shares": {"O": 0.93, "Si": 0.05, "Hf": 0.0, "Al": 0.0, "Ba": 0.03}, "lowest_empty_state_shares": {"O": 0.41, "Si": 0.0, "Hf": 0.59, "Al": 0.01, "Ba": 0.0}, "threshold_shift_V": 0.038, "largest_force_left_eV_per_angstrom": 0.06, "dopants": {"Al": {"effective_coordination_number": 4.09, "oxygen_bond_angstrom": 1.789, "share_of_its_oxygens_on_Si": 0.33, "share_of_its_oxygens_on_Hf": 0.6}, "Ba": {"effective_coordination_number": 5.67, "oxygen_bond_angstrom": 2.742, "share_of_its_oxygens_on_Si": 0.64, "share_of_its_oxygens_on_Hf": 0.32}}, "Si_O_Si_bridges": 42, "oxygens_on_one_Si": 12, "O_O_bonds": 0}, "structure_from_the_learned_potentials": {"cell_angstrom": [10.5, 10.5, 29.0], "elements": "O O O O O Si Si O Si Si Si Si O O O O O O Si O O O Si O Si Si O Si Si O O O O O O Si O O O O Si O O O O Si Si Si O O O Si Si Si O O O O O O O Si O O O Si O O Si Si O O Hf O O O Hf Hf O O O O Hf O O Hf O O Hf O Hf O O O Hf O O O O O Hf Hf O O O O O O O Hf O O O O O O O Hf Hf Hf Hf O O O O O Hf O O Hf Hf O O Hf Hf O O Hf Hf O Hf Hf O O O Al Al O Ba O Ba O Al O O O O Ba O O Ba Al", "tags": "000111011101001011000011101100111010001100010100101011000010011110001111122112112121112111222211122221122222211211121122211122222212112112111221111111111111111111", "positions_angstrom": [[0.65, 7.372, 8.564], [7.923, 1.244, 8.792], [8.606, 9.774, 5.779], [0.361, 6.237, 12.988], [3.0, 9.976, 10.884], [7.607, 7.117, 9.92], [7.054, 9.508, 6.222], [6.53, 8.167, 10.517], [7.79, 2.855, 9.111], [5.26, 3.742, 10.644], [3.577, 5.791, 7.154], [3.668, 9.261, 12.238], [9.646, 9.429, 8.087], [1.666, 3.479, 5.227], [9.06, 7.829, 10.108], [0.365, 2.667, 7.326], [3.47, 7.617, 16.769], [2.308, 5.595, 11.133], [6.63, 6.561, 6.957], [2.725, 1.775, 6.849], [2.504, 6.864, 6.555], [7.392, 6.573, 8.402], [1.392, 2.153, 12.662], [1.17, 3.747, 12.562], [3.188, 0.778, 14.49], [6.426, 0.661, 8.53], [5.832, 0.251, 9.972], [8.843, 4.682, 11.246], [10.016, 9.482, 6.519], [9.395, 3.806, 5.455], [8.58, 3.253, 10.471], [7.696, 5.782, 10.857], [5.246, 9.733, 12.254], [0.58, 0.2, 6.336], [2.842, 2.025, 13.439], [1.262, 1.297, 7.339], [8.175, 3.65, 7.768], [7.003, 2.709, 5.528], [6.238, 3.196, 9.47], [4.908, 5.394, 10.404], [0.353, 3.848, 6.179], [1.536, 0.612, 8.767], [5.041, 6.431, 7.246], [4.665, 0.882, 15.163], [3.737, 4.37, 6.409], [0.94, 5.22, 11.894], [5.783, 1.675, 5.838], [3.136, 2.977, 5.844], [8.83, 4.454, 12.844], [4.432, 2.27, 5.111], [2.973, 9.956, 13.573], [7.929, 3.869, 6.181], [3.334, 5.009, 10.062], [1.657, 0.136, 10.306], [6.676, 9.743, 7.795], [6.801, 7.912, 6.052], [5.627, 1.62, 7.472], [6.175, 0.134, 5.396], [1.568, 5.745, 18.177], [0.434, 5.36, 6.796], [0.163, 8.031, 6.102], [10.249, 8.516, 9.271], [1.292, 1.416, 11.218], [5.798, 3.512, 12.102], [0.521, 9.424, 10.389], [0.928, 6.899, 7.008], [2.892, 5.455, 8.586], [7.207, 5.324, 6.07], [6.426, 9.721, 11.136], [4.636, 6.542, 16.31], [3.669, 3.394, 10.251], [10.306, 5.114, 10.718], [8.595, 3.47, 16.628], [1.49, 0.117, 21.876], [10.235, 8.222, 23.887], [6.934, 6.877, 20.236], [9.458, 9.519, 17.199], [3.238, 1.534, 22.36], [5.03, 5.798, 17.724], [10.206, 1.334, 20.323], [6.739, 0.164, 23.831], [8.428, 2.77, 18.592], [10.236, 6.782, 22.363], [8.69, 7.637, 16.786], [8.668, 9.297, 19.316], [8.61, 4.572, 19.847], [4.986, 7.897, 22.073], [4.62, 8.103, 19.248], [4.431, 9.968, 19.844], [6.69, 1.422, 20.268], [4.987, 9.37, 23.462], [8.498, 5.368, 21.877], [3.237, 0.164, 23.833], [8.484, 7.894, 22.075], [5.145, 2.668, 19.442], [2.519, 9.694, 19.196], [0.139, 5.612, 15.564], [6.733, 8.223, 23.889], [4.987, 2.648, 22.07], [6.738, 5.413, 23.832], [4.987, 4.12, 23.46], [1.418, 1.049, 19.34], [5.167, 0.433, 18.384], [10.24, 5.413, 23.837], [3.237, 5.415, 23.835], [3.238, 8.224, 23.887], [8.498, 0.117, 21.877], [1.489, 5.367, 21.878], [10.239, 0.162, 23.835], [1.782, 4.571, 19.812], [10.234, 2.671, 15.976], [8.488, 2.645, 22.075], [0.086, 0.47, 17.987], [8.105, 5.073, 15.439], [4.071, 5.515, 15.226], [1.486, 7.895, 22.076], [8.914, 5.152, 17.971], [10.317, 6.406, 17.29], [3.236, 6.784, 22.362], [6.735, 6.784, 22.363], [1.488, 9.37, 23.462], [8.447, 7.138, 14.041], [3.833, 4.148, 19.775], [9.768, 6.685, 20.108], [4.992, 0.121, 21.876], [10.239, 2.973, 23.884], [8.488, 9.368, 23.462], [6.736, 2.974, 23.886], [1.49, 2.645, 22.073], [1.49, 4.119, 23.462], [2.573, 7.744, 18.486], [3.24, 2.973, 23.886], [9.863, 10.166, 15.384], [5.091, 5.909, 19.655], [6.736, 1.535, 22.361], [10.409, 4.031, 20.244], [0.644, 8.224, 17.69], [8.491, 4.119, 23.461], [8.444, 0.88, 19.399], [5.262, 2.811, 17.494], [5.981, 1.191, 16.653], [10.239, 1.532, 22.36], [4.988, 5.37, 21.876], [3.461, 1.395, 20.239], [2.05, 0.979, 15.637], [9.49, 5.655, 14.097], [0.31, 1.147, 15.304], [0.229, 1.437, 13.537], [2.38, 3.859, 16.083], [7.318, 2.294, 15.659], [9.901, 8.946, 12.948], [7.785, 0.3, 17.464], [7.659, 6.817, 15.583], [1.781, 2.854, 18.666], [6.456, 4.242, 19.815], [7.786, 10.189, 11.819], [3.032, 6.491, 20.17], [7.599, 2.01, 13.057], [3.56, 7.711, 12.312], [5.985, 7.238, 15.69], [5.389, 6.222, 13.009], [8.445, 7.814, 20.131]]}, "structure_after_r2SCAN": {"cell_angstrom": [10.5, 10.5, 29.0], "elements": "O O O O O Si Si O Si Si Si Si O O O O O O Si O O O Si O Si Si O Si Si O O O O O O Si O O O O Si O O O O Si Si Si O O O Si Si Si O O O O O O O Si O O O Si O O Si Si O O Hf O O O Hf Hf O O O O Hf O O Hf O O Hf O Hf O O O Hf O O O O O Hf Hf O O O O O O O Hf O O O O O O O Hf Hf Hf Hf O O O O O Hf O O Hf Hf O O Hf Hf O O Hf Hf O Hf Hf O O O Al Al O Ba O Ba O Al O O O O Ba O O Ba Al", "tags": "000111011101001011000011101100111010001100010100101011000010011110001111122112112121112111222211122221122222211211121122211122222212112112111221111111111111111111", "positions_angstrom": [[0.65, 7.372, 8.564], [7.923, 1.244, 8.792], [8.606, 9.774, 5.779], [0.259, 6.19, 13.003], [2.965, 10.006, 10.837], [7.57, 7.113, 9.919], [7.054, 9.508, 6.222], [6.467, 8.15, 10.482], [7.765, 2.852, 9.095], [5.201, 3.679, 10.603], [3.577, 5.791, 7.154], [3.577, 9.224, 12.169], [9.646, 9.429, 8.087], [1.666, 3.479, 5.227], [9.026, 7.825, 10.102], [0.365, 2.667, 7.326], [3.202, 7.562, 16.633], [2.25, 5.481, 11.157], [6.63, 6.561, 6.957], [2.725, 1.775, 6.849], [2.504, 6.864, 6.555], [7.392, 6.573, 8.402], [1.22, 2.102, 12.662], [1.024, 3.7, 12.588], [2.946, 0.647, 14.46], [6.426, 0.661, 8.53], [5.811, 0.251, 9.965], [8.775, 4.667, 11.227], [10.016, 9.482, 6.519], [9.395, 3.806, 5.455], [8.54, 3.241, 10.458], [7.638, 5.776, 10.849], [5.155, 9.698, 12.229], [0.58, 0.2, 6.336], [2.644, 1.949, 13.471], [1.262, 1.297, 7.339], [8.175, 3.65, 7.768], [7.003, 2.709, 5.528], [6.209, 3.189, 9.43], [4.851, 5.334, 10.401], [0.353, 3.848, 6.179], [1.536, 0.612, 8.767], [5.041, 6.431, 7.246], [4.414, 0.738, 15.13], [3.737, 4.37, 6.409], [0.857, 5.178, 11.91], [5.783, 1.675, 5.838], [3.136, 2.977, 5.844], [8.736, 4.401, 12.812], [4.432, 2.27, 5.111], [2.789, 9.861, 13.484], [7.929, 3.869, 6.181], [3.28, 4.953, 10.055], [1.6, 0.137, 10.3], [6.676, 9.743, 7.795], [6.801, 7.912, 6.052], [5.627, 1.62, 7.472], [6.175, 0.134, 5.396], [1.287, 5.665, 18.091], [0.434, 5.36, 6.796], [0.163, 8.031, 6.102], [10.227, 8.501, 9.268], [1.179, 1.4, 11.204], [5.719, 3.426, 12.062], [0.488, 9.408, 10.386], [0.928, 6.899, 7.008], [2.892, 5.455, 8.586], [7.207, 5.324, 6.07], [6.35, 9.69, 11.126], [4.356, 6.466, 16.195], [3.617, 3.335, 10.188], [10.24, 5.114, 10.715], [8.33, 3.392, 16.54], [1.172, 0.01, 21.771], [9.916, 8.116, 23.781], [6.619, 6.796, 20.134], [9.169, 9.422, 17.102], [2.919, 1.427, 22.254], [4.684, 5.711, 17.623], [9.898, 1.219, 20.218], [6.42, 0.057, 23.726], [8.119, 2.661, 18.496], [9.917, 6.675, 22.257], [8.406, 7.539, 16.715], [8.386, 9.199, 19.228], [8.296, 4.448, 19.752], [4.667, 7.79, 21.967], [4.305, 8.007, 19.148], [4.119, 9.876, 19.733], [6.378, 1.32, 20.168], [4.668, 9.263, 23.356], [8.179, 5.262, 21.771], [2.918, 0.058, 23.727], [8.165, 7.788, 21.969], [4.834, 2.583, 19.357], [2.221, 9.606, 19.064], [-0.1, 5.515, 15.55], [6.414, 8.116, 23.784], [4.668, 2.541, 21.964], [6.42, 5.306, 23.726], [4.668, 4.013, 23.354], [1.109, 0.948, 19.233], [4.88, 0.313, 18.28], [9.921, 5.307, 23.731], [2.918, 5.308, 23.729], [2.919, 8.118, 23.782], [8.179, 0.01, 21.771], [1.17, 5.26, 21.772], [9.92, 0.056, 23.729], [1.476, 4.482, 19.714], [9.966, 2.579, 15.897], [8.168, 2.539, 21.969], [-0.21, 0.385, 17.872], [7.866, 4.993, 15.34], [3.797, 5.442, 15.106], [1.168, 7.788, 21.97], [8.586, 5.062, 17.892], [10.02, 6.317, 17.26], [2.917, 6.678, 22.256], [6.416, 6.677, 22.257], [1.168, 9.263, 23.356], [8.271, 7.072, 13.975], [3.518, 4.06, 19.667], [9.456, 6.59, 20.001], [4.673, 0.014, 21.771], [9.92, 2.866, 23.778], [8.169, 9.262, 23.356], [6.416, 2.867, 23.78], [1.171, 2.538, 21.967], [1.171, 4.012, 23.356], [2.294, 7.661, 18.352], [2.92, 2.866, 23.78], [9.56, 10.091, 15.288], [4.774, 5.828, 19.553], [6.417, 1.429, 22.255], [10.1, 3.931, 20.143], [0.357, 8.14, 17.596], [8.172, 4.012, 23.356], [8.139, 0.774, 19.309], [4.974, 2.711, 17.415], [5.724, 1.103, 16.578], [9.92, 1.425, 22.254], [4.669, 5.263, 21.77], [3.153, 1.3, 20.136], [1.779, 0.796, 15.586], [9.324, 5.601, 14.059], [0.05, 1.045, 15.26], [0.031, 1.379, 13.493], [2.119, 3.786, 15.995], [7.049, 2.226, 15.59], [9.799, 8.863, 12.902], [7.497, 0.189, 17.374], [7.419, 6.728, 15.482], [1.47, 2.76, 18.574], [6.137, 4.15, 19.72], [7.709, 10.128, 11.827], [2.721, 6.408, 20.079], [7.536, 1.949, 13.026], [3.467, 7.672, 12.162], [5.737, 7.124, 15.599], [5.21, 6.12, 12.964], [8.136, 7.713, 20.028]]}, "run_times": ["melt and quench of 2 cells with the learned potential PET-MAD, 64 runs (162 atoms): 2,515 to 5,271 s each on 4 vCPUs (AMD EPYC, Intel Xeon).", "r²SCAN relaxation, 128 runs (162 atoms): 84 to 915 s each on 16 vCPUs (AMD EPYC, Intel Xeon).", "HSE06 single point, 4 runs (162 atoms): 379 to 1,149 s each on 16 vCPUs (AMD EPYC, Intel Xeon)."]}